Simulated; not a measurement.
{"formula": "YVO3", "space_group": "Pnma", "property": "surface energy and band edges", "of": {"face": "(1 2 1)", "termination": "O, with 2 O at 0.12 Å, O at 0.24 Å and O at 0.54 Å beneath it as cut"}, "method": {"name": "r²SCAN+U (U = 1 eV on V) on a slab", "program": "dft"}, "notes": ["The cut breaks 14.3 Y–O (2.27 to 2.66 Å) and 9.6 V–O (1.98 to 2.09 Å) bonds per nm², for the two new faces together.", "In the slab, the orbitals that have a U started from the crystal's own filling. The free atoms were slightly shaken. The outer ions' other fillings weren't searched, and one may lie lower.", "The slab is bare and stoichiometric. A learned potential (PET-OMat) chose its cut and starting positions, from which r²SCAN+U relaxed it.", "The remaining notes are on the crystal's structure and ground state.", "In our tests on oxides, the gap in r²SCAN with a U missed measured ones by 0.5 eV on average, and was about as often too wide as too narrow.", "r²SCAN+U can choose the wrong magnetic order, or give one to a crystal that really has none."], "caution": "Some of these results are doubtful; see the notes after them.", "structure": {"cell": {"a": 5.683, "b": 7.534, "c": 5.273}, "sites": [["Y", "4c", 0.0711, 0.25, 0.4808], ["V", "4a", 0, 0, 0], ["O", "4c", 0.4559, 0.25, 0.6141], ["O", "8d", 0.189, 0.5567, 0.695]], "relaxed_in": "r²SCAN+U (U = 1 eV on V)", "starting_structure": "a measured one from the Crystallography Open Database", "slab": {"atoms": 80, "thickness_A": 10.8, "surface_cell": {"a": 7.75, "b": 10.81, "gamma": 93.1}}}, "values": {"surface_energy_J_per_m2": null, "ionisation_energy_eV": null, "electron_affinity_eV": null}, "ground_state": {"method": "r²SCAN+U", "program": "dft", "energy_above_hull_meV_per_atom": 0, "magnetic_order": "ferromagnetic"}, "notes_on_the_results": {"notes": ["The slab, or the cell that it's set against, may not have kept the crystal's state of spins and orbitals. So its figures are unreliable, and none is given as a value."], "on_the_method": {"known_error": "None applies, since it gives no value."}}, "run_times": {"this_property": ["The learned potential PET-OMat, first guess at the structure, which DFT may not use (20 atoms): 10 s on 4 vCPUs (Intel Xeon).", "The learned potential PET-OMat, screening and relaxations of candidate slabs, 4 runs: from 59 s (at most 96 atoms, 1 face) to 3.1 min (at most 200 atoms, 2 faces) on 16 vCPUs (AMD EPYC), summing to 7.7 min.", "r²SCAN+U relaxation in a fixed cell, with its SCF unconverged, 2 runs (80 atoms, spin-polarised, cell with vacuum): 21 min (9 k-points) and 41 min (12 k-points) on 16 vCPUs (AMD EPYC).", "r²SCAN+U relaxation in a fixed cell, with its SCF unconverged (80 atoms, 12 k-points, spin-polarised, cell with vacuum): 6.3 h on 32 vCPUs (AMD EPYC).", "r²SCAN+U relaxation in a fixed cell, 2 runs (80 atoms, spin-polarised, cell with vacuum): 3.5 h (9 k-points, 10 steps) and 3.5 h (12 k-points, 9 steps) on 32 vCPUs.", "r²SCAN+U relaxation in a fixed cell, 5 runs (spin-polarised): from 8.5 min (20 atoms, 156 k-points, 4 steps) to 29 min (60 atoms, 15 k-points, cell with vacuum, 6 steps) on 16 vCPUs, summing to 74 min.", "r²SCAN+U single point, 10 runs (spin-polarised): from 34 s (20 atoms, 156 k-points) to 44 min (80 atoms, 12 k-points, cell with vacuum) on 16 vCPUs, summing to 76 min.", "r²SCAN+U single point, 2 runs (60 atoms, spin-polarised, cell with vacuum): 82 min (30 k-points) and 2.3 h (110 k-points) on 32 vCPUs.", "r²SCAN+U single point with band energies (60 atoms, 24 k-points, bands at 29 k-points, spin-polarised, cell with vacuum): 25 min on 16 vCPUs (Intel Xeon).", "r²SCAN+U single point with band energies, 2 runs (20 atoms, bands at 1 k-point, spin-polarised): 36 s (36 k-points) and 85 s (96 k-points) on 4 vCPUs (Intel Xeon).", "HSE06 single point with band energies (20 atoms, 36 k-points, bands at 3 k-points, spin-polarised): 4.7 min on 16 vCPUs (AMD EPYC).", "HSE06 single point (40 atoms, 12 k-points, spin-polarised, cell with vacuum): 3.9 h on 16 vCPUs (AMD EPYC).", "r²SCAN+U single point, with its SCF unconverged (60 atoms, 30 k-points, spin-polarised, cell with vacuum): 14 min on 16 vCPUs (AMD EPYC).", "Together these used 677 vCPU-hours.", "These runs were for 4 cuts of its faces together."]}}